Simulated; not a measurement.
{"formula": "Hf2NbSn", "space_group": "P4/mmm", "property": "relaxed structure and formation energy", "method": {"name": "r²SCAN", "program": "dft", "known_error": "On alloys and other crystals with few anions or none in our tests, it missed measured formation enthalpies by 0.05 eV per atom and volumes by 1.5% on average. Its competing phases and elements may have used any of our builds. Put on one zero, their energies agreed within 0.13 meV per atom in nine of ten, but about one magnetic run in fifty ended in another state."}, "notes": ["A learned potential took the relaxation's first steps, and DFT finished it. No distortion of lower symmetry was looked for, except any that an order of spins or orbitals brings, so the crystal may be unstable against one.", "The values with spin–orbit coupling rest on a further run, with no atom moved. All the others leave it out.", "The hull is built from a list of measured and predicted phases of these elements, in the same method. Most of those were relaxed by a learned potential and then loosely by DFT, which in a few left the potential's cell as it was.", "In our tests the cohesive energies of 22 transition metals missed by 0.4 eV per atom on average, and a compound carries its elements' errors in proportion.", "The states at the Fermi level are averaged over about 0.1 eV.", "The formation energy is relative to hcp Hf, bcc Nb and grey Sn.", "r²SCAN puts grey tin, the reference for Sn, about 0.1 eV per atom too far below white tin, the metal (against the real difference in Mehl et al., arXiv:2010.07168). So a metal's formation energy can be about 0.1 eV too high for each Sn atom, as our fit to measured intermetallics also finds, with a wide scatter. That changes its energy above the hull only where elemental Sn is a competing phase."], "structure": {"cell": {"a": 3.603, "c": 6.39}, "sites": [["Hf", "2g", 0, 0, 0.2383], ["Nb", "1c", 0.5, 0.5, 0], ["Sn", "1d", 0.5, 0.5, 0.5]], "relaxed_in": "r²SCAN", "before_relaxation": {"source": "a calculated one from the Open Quantum Materials Database", "space_group": "P4/mmm", "cell": {"a": 3.607, "c": 6.408}, "sites": [["Hf", "2g", 0, 0, 0.2379], ["Nb", "1c", 0.5, 0.5, 0], ["Sn", "1d", 0.5, 0.5, 0.5]]}}, "values": {"formation_energy_eV_per_atom": -0.283, "energy_above_hull_meV_per_atom": 6, "cohesive_energy_eV_per_atom": 5.89, "band_gap_eV": 0.0, "states_at_fermi_level_per_eV_per_atom": 0.6, "unenhanced_sommerfeld_coefficient_mJ_per_K2_per_mol_of_atoms": 1.42, "density_g_per_cm3": 11.38, "volume_Å3_per_atom": 20.74, "magnetic_order": "none", "formation_energy_with_spin_orbit_eV_per_atom": -0.286, "band_gap_with_spin_orbit_eV": 0.0, "states_at_fermi_level_with_spin_orbit_per_eV_per_atom": 0.61, "dimensions_of_bonding": 3, "is_polar": false, "nearest_neighbours_Å": {"Hf–Nb": 2.97, "Hf–Sn": 3.05}, "neighbours": {"Hf": "4 Nb at 2.97 Å, 6 Hf (1 at 3.05, 1 at 3.34 and 4 at 3.60 Å) and 4 Sn at 3.05 Å", "Nb": "8 Hf at 2.97 Å and 2 Sn at 3.19 Å", "Sn": "8 Hf at 3.05 Å, 2 Nb at 3.19 Å and 4 Sn at 3.60 Å"}, "shortest_distances_of_other_pairs_Å": {"Nb–Nb": 3.6}, "lowest_mixture_of_other_formulas": [{"formula": "Hf5Sn3", "space_group": "P6_3/mcm", "share_of_atoms": 0.667, "formation_energy_eV_per_atom": -0.433, "structure_is_from": "the Materials Project"}, {"formula": "Nb", "share_of_atoms": 0.25}, {"formula": "Hf", "share_of_atoms": 0.083}], "energy_above_that_mixture_meV_per_atom": 6}, "notes_on_the_results": {"notes": ["Another structure of this formula, one from Alexandria in space group P4/mmm too but with its atoms arranged differently, lies 6 meV per atom above the crystal.", "The relaxed crystal is itself among the listed phases, one from OQMD.", "No lower state came from starting with parallel or opposed spins."]}, "run_times": {"relaxation_and_ground_state": ["The learned potential PET-MAD, first guess at the structure, which DFT may not use (4 atoms): 9 s on 4 vCPUs (AMD EPYC).", "r²SCAN single point, 12 runs: from 6 s (4 atoms, 384 k-points, light settings) to 22 s (8 atoms, 250 k-points, spin-polarised, light settings) on 4 vCPUs (AMD EPYC), summing to 2.1 min.", "r²SCAN relaxation (4 atoms, 432 k-points, 5 steps): 10 s on 4 vCPUs (AMD EPYC).", "r²SCAN relaxation (4 atoms, 2,592 k-points, 5 steps): 16 s on 16 vCPUs (AMD EPYC).", "r²SCAN single point with band energies (4 atoms, 512 k-points, bands at 233 k-points): 13 s on 4 vCPUs (AMD EPYC).", "r²SCAN single point with density of states (4 atoms, 1,728 k-points): 17 s on 4 vCPUs (AMD EPYC).", "r²SCAN+SOC single point with density of states (4 atoms, 1,728 k-points): 19 s on 16 vCPUs (AMD EPYC).", "Together these used 21 vCPU-minutes."]}}